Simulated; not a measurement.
{"formula": "Sc(HPO4)(H2PO4)·H2O", "space_group": "P2_1/c", "property": "orbital make-up of the electronic states", "method": {"name": "r²SCAN, with Löwdin's projections of the states", "program": "our DFT code", "known_error": "In our tests on 61 crystals, our DFT code and VASP agreed within 0.05 eV on a centre and 1 point on a share nine times in ten, but another choice of orbitals often changes a share by 10 to 60% of itself, and typically moves a centre by 0.1 eV, or by 0.3 for an early metal's d and 0.7 for a metal's p."}, "notes": ["Our DFT code projects the states on free atoms' orbitals, made orthogonal by Löwdin's method, and our own script averages over energy, so counts and shares are approximate.", "A shell's centre is the mean energy of the middle 80% of its filled states, over all its element's atoms, and its marks are the means around their 10% and 90% points. Its count includes its share of the bonds, so a formally empty shell has one too.", "What a shell has below the lowest energy that is counted, as in the 2s bands of N, O and F, is left out, so its count can be short.", "Energies are from the valence-band top, and states are counted down to −12 eV. A shell may have gaps between its marks, so its centre is a mean and needn't be a level. Weight in a distant band can pull a mark far out, and the centre too.", "The shares of the highest filled and the lowest empty state are means over any states that are degenerate with them. Those within 0.3 eV can differ, since a flatter band nearby can outweigh that state.", "The rest of the states lies in shells that aren't named, such as most elements' outer s, or in no orbital, as between the atoms. Most metals' empty p shells aren't projected on, so their neighbours' counts and shares take in part of that weight.", "The d shell of Sc is wide enough to take in part of the neighbours' states, so its weight in the filled states can be too high.", "The remaining notes are on the crystal's structure and ground state.", "The gap in r²SCAN is typically 20 to 30% too narrow, by our tests."], "caution": "The crystal's structure or ground state is in some doubt; see the notes after the results.", "structure": {"cell": {"a": 5.343, "b": 8.965, "c": 14.812, "beta": 96.15}, "sites": [["Sc", "4e", 0.238, 0.0251, 0.3456], ["H", "4e", 0.1423, 0.4924, 0.3575], ["H", "4e", 0.2461, 0.1894, 0.9385], ["H", "4e", 0.2401, 0.7085, 0.0441], ["H", "4e", 0.3445, 0.1892, 0.177], ["H", "4e", 0.4205, 0.4992, 0.4016], ["P", "4e", 0.2254, 0.1634, 0.5627], ["P", "4e", 0.2827, 0.7574, 0.6914], ["O", "4e", 0.0432, 0.6169, 0.9269], ["O", "4e", 0.0881, 0.6251, 0.2082], ["O", "4e", 0.2538, 0.0363, 0.9104], ["O", "4e", 0.2372, 0.6122, 0.7396], ["O", "4e", 0.2444, 0.1978, 0.4588], ["O", "4e", 0.2598, 0.7106, 0.5879], ["O", "4e", 0.2923, 0.1833, 0.1096], ["O", "4e", 0.4176, 0.0455, 0.5918], ["O", "4e", 0.4482, 0.186, 0.2812]], "relaxed_in": "r²SCAN", "starting_structure": "a measured one from the Crystallography Open Database"}, "values": {"filled_shells": {"Sc 3d": {"electrons_per_atom": 1.1, "centre_eV": -3.37, "lower_mark_eV": -6.3, "upper_mark_eV": -0.9}, "H 1s": {"electrons_per_atom": 0.4, "centre_eV": -7.32, "lower_mark_eV": -9.1, "upper_mark_eV": -4.1}, "P 3p": {"electrons_per_atom": 1.1, "centre_eV": -5.22, "lower_mark_eV": -8.0, "upper_mark_eV": -2.6}, "O 2p": {"electrons_per_atom": 5.0, "centre_eV": -3.02, "lower_mark_eV": -7.2, "upper_mark_eV": -0.6}}, "shares_within_0.3_eV_of_the_valence_band_top_percent": {"O 2p": 97, "Sc 3d": 1, "the rest": 1}, "shares_within_0.3_eV_of_the_conduction_band_bottom_percent": {"Sc 3d": 88, "O 2p": 6, "P 3p": 2, "H 1s": 1, "the rest": 3}, "shares_of_the_highest_filled_state_percent": {"O 2p": 99, "the rest": 1}, "shares_of_the_lowest_empty_state_percent": {"Sc 3d": 87, "P 3p": 4, "O 2p": 4, "H 1s": 1, "the rest": 4}}, "ground_state": {"method": "r²SCAN", "program": "our DFT code", "energy_above_hull_meV_per_atom": 14, "magnetic_order": "none"}, "notes_on_the_results": {"notes": ["The remaining notes are on the crystal's structure and ground state.", "The crystal's relaxation moved far from the starting structure."]}, "run_times": {"this_property": ["Our DFT code, r²SCAN single point with density of states (68 atoms, 45 k-points, 308-point k-mesh for the density of states): 2.5 min on 16 vCPUs (AMD EPYC)."]}}